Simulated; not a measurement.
{"formula": "Ra2PuAmO6", "space_group": "Fm-3m", "property": "magnetic ground state among collinear orders", "method": {"name": "r²SCAN", "program": "dft", "known_error": "On compounds of Ce, Yb and the actinides in our tests, it told rightly whether a magnet has a net moment or is an antiferromagnet in 29 of 41, and gave moments to 30 of 43 that have no magnetic order."}, "notes": ["The moments are spins alone, and a site's is that within a sphere whose radius is about 0.4 of its atom's shortest bond.", "The values with spin–orbit coupling rest on a further run, with no atom moved and the spins started along c. All the others leave it out. A small change in an actinide's spin doesn't show that the coupling matters little.", "Nearly all the compounds of Am and Ra from which the hull is built are copies of like elements' compounds, so a missing competing phase is likelier than usual.", "A partly filled 5f shell has several states in r²SCAN, and a calculation can end in one that is up to 0.1 eV per atom above the lowest, with another gap and another ranking of the magnetic orders. In our tests against measurement, r²SCAN bound trivalent americium too weakly, by about 0.8 eV for each Am atom, and tetravalent by 0.4. So it can make americium divalent where it really isn't.", "The moments on plutonium and americium are the spins alone, without the orbital moment, which opposes the spin and is usually as large or larger. The real moments on plutonium and americium, and their order, may be quite different, or they may vanish.", "With spin–orbit coupling a gap in r²SCAN is usually too narrow, so it needn't be nearer the real one than the gap without."], "caution": "Some of these results are doubtful; see the notes after them.", "values": {"magnetic_order": "antiferromagnetic", "kind_of_order_is_decided_in_this_method": true, "net_moment_μB_per_formula_unit": 0.0, "site_moments_μB": {"Pu": [3.19, -3.19], "Am": [5.01, -5.01], "O": [0.11, -0.11, 0.03, -0.03]}, "with_spin_orbit": {"sizes_of_spin_moments_μB": {"Pu": 3.02, "Am": 4.75}}, "without_it_on_the_same_k_points": {"sizes_of_spin_moments_μB": {"Pu": 3.2, "Am": 5.01}}, "list_of_orders_from_another_structure_or_filling": [{"order": "spins opposed in half of the Am–Pu pairs at 4.44 Å and 2/3 of the Pu–Pu pairs at 6.27 Å", "energy_meV_per_magnetic_atom": -94}, {"order": "spins opposed in 2/3 of the Am–Pu pairs at 4.44 Å and 2/3 of the Pu–Pu pairs at 6.27 Å", "energy_meV_per_magnetic_atom": -91}, {"order": "the ground state's order (spins opposed in 1/3 of the Am–Pu pairs at 4.44 Å and 2/3 of the Pu–Pu pairs at 6.27 Å)", "energy_meV_per_magnetic_atom": -90}, {"order": "parallel spins", "energy_meV_per_magnetic_atom": 0}, {"order": "Am opposed to Pu (spins opposed in all of the Am–Pu pairs at 4.44 Å and none of the Pu–Pu pairs at 6.27 Å)", "energy_meV_per_magnetic_atom": 41}]}, "structure": {"cell": {"a": 8.874}, "sites": [["Ra", "8c", 0.25, 0.25, 0.25], ["Pu", "4a", 0, 0, 0], ["Am", "4b", 0.5, 0.5, 0.5], ["O", "24e", 0.2443, 0, 0]], "relaxed_in": "r²SCAN", "starting_structure": "a guess, made by putting other elements into another crystal's structure, with its cell estimated from like compounds, by learned potentials and a fit to DFT's volumes"}, "ground_state": {"method": "r²SCAN", "program": "dft", "energy_above_hull_meV_per_atom": 26}, "notes_on_the_results": {"notes": ["By their coarse meshes of k-points, the list's energies can be several meV off.", "Spins are opposed in 1/3 of the Am–Pu pairs at 4.44 Å and in 2/3 of the Am–Am pairs at 6.27 Å. The spins form alternating (100) layers, 4.4 Å apart. The pairs that O bridges at over 140° are Am–O–Pu at 4.44 Å (180°), 1/3 opposed.", "This is the lowest state found from 15 collinear starts. The list's distances and energies, per Pu or Am atom, are from rougher runs with fewer k-points, on the structure to which parallel spins first relaxed. With the two compared states relaxed and with the full k-points, this state lies 1.5 meV per Pu or Am atom below parallel spins. The order that is lowest in the list has no final run to set against this one, so the pattern of the opposed spins is in doubt. The list leaves out further states, from −73 up.", "Parallel spins gain 56 meV per Pu or Am atom on leaving the crystal's symmetry, under which the electrons share a degenerate level's orbitals equally. That comes from filling some of those orbitals rather than others, together with the distortion, and mostly from the filling if the atoms hardly move. The comparison of the orders allows for it.", "Spin–orbit coupling, which the search of orders leaves out, splits an f shell's levels by itself, so the real crystal may gain nothing by distorting.", "In its magnetic order, a distortion shifts atoms by up to 0.06 Å, which is averaged out in the structure that is given. Before that averaging, Pu has 6 O (4 at 2.14 and 2 at 2.23 Å); Am has 6 O (2 at 2.21 and 4 at 2.30 Å).", "The list is from before parallel spins gained 56 meV per Pu or Am atom, so its differences hold much of that gain, and aren't couplings of the spins.", "r²SCAN puts the filled 5f levels of plutonium and americium too high and the empty ones too low, so the real gap may be much wider than r²SCAN's, as it was by 1.5 to 2 eV in our tests of three dioxides."]}}